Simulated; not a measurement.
{"formula": "Cu7Au4Ge", "space_group": "P-1", "property": "electric field gradients and quadrupole couplings", "method": {"name": "r²SCAN", "program": "dft", "known_error": "These runs use's own PAW data, which differ from the ground state's."}, "notes": ["The gradients are for atoms at rest. Vzz is the tensor's principal value of largest size. A coupling is the size of eQVzz/h, for the isotope's tabulated quadrupole moment Q (Stone, IAEA, INDC(NDS)-0833, 2021). A site's number counts its element's sites in the structure's order.", "Spin–orbit coupling is left out, which can move the gradients at and beside Au. In our tests it moved some heavy elements' by next to nothing, and Bi's in Bi₂Se₃ by over half."], "caution": "Some of these results are doubtful; see the notes after them.", "structure": {"cell": {"a": 4.292, "b": 4.854, "c": 8.707, "alpha": 102.06, "beta": 98.47, "gamma": 97.06}, "sites": [["Cu", "1a", 0, 0, 0], ["Cu", "2i", 0.2243, 0.8622, 0.4745], ["Cu", "2i", 0.3308, 0.4293, 0.5951], ["Cu", "2i", 0.4704, 0.6622, 0.9005], ["Au", "2i", 0.0879, 0.2911, 0.2969], ["Au", "2i", 0.5005, 0.1139, 0.7836], ["Ge", "1c", 0, 0.5, 0]], "relaxed_in": "r²SCAN", "starting_structure": "a calculated one from the Alexandria database"}, "values": {"sites": {"Cu1": {"Vzz_1e21_V_per_m2": -3.07, "asymmetry": 0.37, "isotope": "63Cu", "quadrupole_coupling_size_MHz": 16.3, "highest_NQR_line_MHz": 8.36}, "Cu2": {"Vzz_1e21_V_per_m2": 1.29, "asymmetry": 0.14, "isotope": "63Cu", "quadrupole_coupling_size_MHz": 6.86, "highest_NQR_line_MHz": 3.44}, "Cu3": {"Vzz_1e21_V_per_m2": -1.48, "asymmetry": 0.87, "isotope": "63Cu", "quadrupole_coupling_size_MHz": 7.88, "highest_NQR_line_MHz": 4.41}, "Cu4": {"Vzz_1e21_V_per_m2": 1.85, "asymmetry": 0.5, "isotope": "63Cu", "quadrupole_coupling_size_MHz": 9.85, "highest_NQR_line_MHz": 5.13}, "Au1": {"Vzz_1e21_V_per_m2": 11.3, "asymmetry": 0.62, "Vzz_axis": "at 68° to its shortest bond (to Cu)", "isotope": "197Au", "quadrupole_coupling_size_MHz": 149, "highest_NQR_line_MHz": 79.2}, "Au2": {"Vzz_1e21_V_per_m2": 11.2, "asymmetry": 0.67, "Vzz_axis": "at 88° to its shortest bond (to Cu)", "isotope": "197Au", "quadrupole_coupling_size_MHz": 148, "highest_NQR_line_MHz": 79.1}, "Ge": {"Vzz_1e21_V_per_m2": 15.5, "asymmetry": 0.19, "isotope": "73Ge", "quadrupole_coupling_size_MHz": 73.6, "highest_NQR_line_MHz": 12.2}}}, "ground_state": {"method": "r²SCAN", "program": "dft", "energy_above_hull_meV_per_atom": 91, "magnetic_order": "none"}, "notes_on_the_results": {"notes": ["By Löwdin's projections in the DFT code, Au1's d orbitals hold 9.74 electrons, and dxy + dx²−y² − (dxz + dyz)/2 − dz² is −0.02, with z along the axis of Vzz; Au2's d orbitals hold 9.75 electrons, and dxy + dx²−y² − (dxz + dyz)/2 − dz² is −0.02, with z along the axis of Vzz. These counts move charge from anions to cations, so they compare only between sites with like neighbours, and to about 0.03 electron. A positive imbalance makes Vzz more positive, but uneven p orbitals, which aren't counted, often outweigh it.", "The gradient at Au1 and Au2 is less sure than the known error says. Those of linear gold(I) were 11 to 38% too small, and those of square-planar gold(III) up to 1.9 mm/s off, most of all where the measured one is near zero.", "At Cu1, Cu2, Cu3, Cu4 and Ge, a coarser mesh of k-points may change the gradient by up to a quarter, or by 0.04 × 10²¹ V/m² where it is small.", "Where the asymmetry is near 1, Vzz's sign and axis say little."]}, "run_times": {"this_property": ["r²SCAN single point with electric field gradients (12 atoms, 1,248 k-points): 73 s on 16 vCPUs (Intel Xeon).", "r²SCAN single point with electric field gradients on a coarser k-mesh as a check (12 atoms, 540 k-points): 21 s on 16 vCPUs (Intel Xeon).", "r²SCAN single point (12 atoms, 540 k-points): 82 s on 16 vCPUs (Intel Xeon).", "Together these used 47 vCPU-minutes."]}}